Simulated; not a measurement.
{"formula": "InGa5", "space_group": "P4/mmm", "property": "relaxed structure and formation energy", "method": {"name": "r²SCAN", "program": "dft", "known_error": "On alloys and other crystals with few anions or none in our tests, it missed measured formation enthalpies by 0.05 eV per atom and volumes by 1.5% on average. Its competing phases and elements may have used any of our builds. Put on one zero, their energies agreed within 0.13 meV per atom in nine of ten, but about one magnetic run in fifty ended in another state."}, "notes": ["A learned potential took the relaxation's first steps, and DFT finished it. No distortion of lower symmetry was looked for, except any that an order of spins or orbitals brings, so the crystal may be unstable against one.", "The hull is built from a list of measured and predicted phases of these elements, in the same method. Most of those were relaxed by a learned potential and then loosely by DFT, which in a few left the potential's cell as it was.", "The states at the Fermi level are averaged over about 0.1 eV.", "A label such as Ga1 counts that element's sites, in the structure's order.", "The formation energy is relative to tetragonal In and α-Ga."], "values": {"formation_energy_eV_per_atom": 0.135, "energy_above_hull_meV_per_atom": 135, "cohesive_energy_eV_per_atom": 2.63, "band_gap_eV": 0.0, "states_at_fermi_level_per_eV_per_atom": 0.38, "unenhanced_sommerfeld_coefficient_mJ_per_K2_per_mol_of_atoms": 0.89, "density_g_per_cm3": 6.66, "volume_Å3_per_atom": 19.27, "magnetic_order": "none", "dimensions_of_bonding": 3, "is_polar": false, "nearest_neighbours_Å": {"Ga–Ga": 2.88, "In–In": 3.08}, "neighbours": {"In": "4 In at 3.08 Å and 8 Ga at 3.16 Å [cuboctahedron]", "Ga1": "12 Ga (8 at 2.91 and 4 at 3.08 Å) [cuboctahedron]", "Ga2": "12 Ga (4 at 2.88, 4 at 2.91 and 4 at 3.08 Å) [cuboctahedron]", "Ga3": "8 Ga (4 at 2.88 and 4 at 3.08 Å) and 4 In at 3.16 Å [cuboctahedron]"}, "lowest_mixture_of_other_formulas": [{"formula": "Ga", "share_of_atoms": 0.833}, {"formula": "In", "share_of_atoms": 0.167}], "energy_above_that_mixture_meV_per_atom": 135}, "structure": {"cell": {"a": 3.076, "c": 12.223}, "sites": [["In", "1a", 0, 0, 0], ["Ga", "1d", 0.5, 0.5, 0.5], ["Ga", "2g", 0, 0, 0.3424], ["Ga", "2h", 0.5, 0.5, 0.1881]], "relaxed_in": "r²SCAN", "before_relaxation": {"source": "a calculated one from the Alexandria database", "space_group": "P4/mmm", "cell": {"a": 3.157, "c": 12.176}, "sites": [["In", "1a", 0, 0, 0], ["Ga", "1d", 0.5, 0.5, 0.5], ["Ga", "2g", 0, 0, 0.3424], ["Ga", "2h", 0.5, 0.5, 0.1879]]}}, "notes_on_the_results": {"notes": ["Another structure of this formula, one from Alexandria in space group Cmmm, lies 1 meV per atom below the crystal, which counts as a tie, and has nearly the same volume.", "No moments survive from a start with parallel spins."]}, "run_times": {"relaxation_and_ground_state": ["The learned potential PET-MAD, first guess at the structure, which DFT may not use (6 atoms): 10 s on 4 vCPUs (AMD EPYC).", "r²SCAN single point, 3 runs (6 atoms): from 5 s (256 k-points, light settings) to 10 s (256 k-points, spin-polarised, light settings) on 4 vCPUs, summing to 22 s.", "r²SCAN relaxation (6 atoms, 324 k-points, 6 steps): 11 s on 4 vCPUs (AMD EPYC).", "r²SCAN relaxation (6 atoms, 726 k-points, 12 steps): 13 s on 16 vCPUs (AMD EPYC).", "r²SCAN single point with band energies (6 atoms, 392 k-points, bands at 196 k-points): 21 s on 4 vCPUs (Intel Xeon).", "Together these used 7.7 vCPU-minutes."]}}